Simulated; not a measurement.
{"formula": "C18H17NO", "space_group": "P-1", "property": "band gap", "method": {"name": "HSE06, without phonons or spin–orbit coupling, but for the values that name the coupling", "program": "dft", "known_error": "In our tests on crystals of molecules or rare-gas atoms, HSE06's gap was 2 to 4.6 eV narrower than our G₀W₀'s and 3.8 narrower than one measured band gap, though 0.3 above one edge of absorption."}, "notes": ["HSE06's band edges were sought on its k-mesh, at points where the ground state's bands lie at or near their edges, and where its own levels pointed to a narrower gap. So a place that symmetry doesn't fix is usually taken from those bands, and is only rough.", "Coordinates of k are in the reciprocal axes of the conventional cell."], "values": {"band_gap_eV": 4.32, "gap_type": "indirect", "valence_top_at": "near k = (−0.21, 0.28, 0.04)", "conduction_bottom_at": "zone-boundary point k = (0, 0.5, −0.5)", "least_direct_gap_eV": 4.38, "least_direct_gap_at": "near k = (0.13, 0.5, −0.21)", "band_gap_with_spin_orbit_eV": 4.32}, "structure": {"cell": {"a": 8.224, "b": 9.032, "c": 8.868, "alpha": 97.53, "beta": 101.28, "gamma": 90.86}, "sites": [["C", "2i", 0.0244, 0.1144, 0.3155], ["C", "2i", 0.012, 0.1196, 0.8712], ["C", "2i", 0.0737, 0.0253, 0.7694], ["C", "2i", 0.0757, 0.7744, 0.5986], ["C", "2i", 0.1763, 0.5416, 0.2612], ["C", "2i", 0.2, 0.5303, 0.1091], ["C", "2i", 0.2114, 0.7135, 0.7107], ["C", "2i", 0.2387, 0.0597, 0.7364], ["C", "2i", 0.2754, 0.4627, 0.3662], ["C", "2i", 0.2763, 0.2036, 0.7069], ["C", "2i", 0.3182, 0.4372, 0.0611], ["C", "2i", 0.3654, 0.956, 0.7439], ["C", "2i", 0.394, 0.3692, 0.3177], ["C", "2i", 0.414, 0.3534, 0.1643], ["C", "2i", 0.4329, 0.2457, 0.6873], ["C", "2i", 0.4434, 0.8577, 0.3043], ["C", "2i", 0.4689, 0.7539, 0.8982], ["C", "2i", 0.4769, 1.0009, 0.2753], ["H", "2i", -0.0044, 0.6794, 0.5374], ["H", "2i", 0.0796, 0.1704, 0.2341], ["H", "2i", 0.0815, 0.2199, 0.9324], ["H", "2i", 0.1083, 0.9032, 0.1019], ["H", "2i", 0.0811, 0.6113, 0.2971], ["H", "2i", 0.1286, 0.0823, 0.4011], ["H", "2i", 0.1264, 0.5932, 0.0262], ["H", "2i", 0.1274, 0.8283, 0.5137], ["H", "2i", 0.1806, 0.2849, 0.7027], ["H", "2i", 0.2604, 0.4733, 0.486], ["H", "2i", 0.3357, 0.4304, 0.9424], ["H", "2i", 0.3201, 0.8263, 0.3186], ["H", "2i", 0.3799, 0.081, 0.2669], ["H", "2i", 0.4058, 0.6997, 0.975], ["H", "2i", 0.4586, 0.3592, 0.6689], ["H", "2i", 0.4712, 0.3087, 0.4007], ["H", "2i", 0.4607, 0.1487, 0.0316], ["O", "2i", 0.2054, 0.585, 0.7411], ["N", "2i", 0.3419, 0.8101, 0.7822]], "relaxed_in": "r²SCAN+rVV10", "starting_structure": "a measured one from the Crystallography Open Database"}, "ground_state": {"method": "r²SCAN+rVV10", "program": "dft", "energy_above_hull_meV_per_atom": 166, "band_gap_eV": 3.49, "magnetic_order": "none"}, "notes_on_the_results": {"notes": ["Spin–orbit coupling doesn't change the gap in r²SCAN on this structure, and so is taken not to change HSE06's.", "The remaining notes are on the crystal's structure and ground state.", "Its volume ends 6% smaller than in the measured structure from which it began. The calculation leaves out thermal and zero-point expansion."]}, "run_times": {"this_property": ["HSE06 single point with band energies (74 atoms, 8 k-points, bands at 6 k-points): 47 s on 16 vCPUs (Intel Xeon).", "r²SCAN single point, 2 runs (74 atoms): 9 s (18 k-points) and 35 s (64 k-points) on 16 vCPUs (Intel Xeon).", "r²SCAN single point with band energies, 2 runs (74 atoms, 18 k-points): 15 s (bands at 52 k-points) and 16 s (bands at 78 k-points) on 16 vCPUs (AMD EPYC).", "r²SCAN+SOC single point with band energies (74 atoms, 18 k-points, with a search for the band edges over many further k-points): 41 s on 16 vCPUs (Intel Xeon).", "Together these used 43 vCPU-minutes.", "Of these, the runs added for a study of the band edges with spin–orbit coupling (methods run: r²SCAN, r²SCAN+SOC) used 31 vCPU-minutes.", "A calculation may also rest on runs that weren't added for it."]}}